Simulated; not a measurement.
{"formula": "AlN", "crystal": "AlN", "space_group": "P6_3mc", "property": "how much a point defect lowers the lattice thermal conductivity", "of": {"defect": "Pd on Al's site", "site": "2b (0.3333, 0.6667, 0.0017)", "charge": -3, "unpaired_electrons": 0, "guest's_distance_from_that_site_in_r²SCAN_Å": 0.46, "masses_amu": {"Pd": 106.4, "Al": 27.0}, "1e20_per_cm3_as_percent_of_the_atoms": 0.1}, "series": ["Defects on Al's site in AlN, at a charge of −3, as scatterers of heat", "Pd on Al's site in AlN, at each charge, as a scatterer of heat", "Pd on Al's site in different crystals, at a charge of −3, as a scatterer of heat"], "method": {"programs": "VASP 6.6.1 for the forces, phono3py 4.13 for three-phonon scattering and the Boltzmann equation, FourPhonon 1.3 for four-phonon scattering, and our own scripts for the sum over the three lowest branches, isotope scattering (by Tamura's formula), relaxations, force constants and T-matrix", "steps": ["The defect's spin and starting structure were taken from a separate search of ours in VASP, among several structures. By that search's energies in r²SCAN, set against HSE06's band edges, this is its stable charge for Fermi levels from 4.44 to 5.6 eV above the valence-band top, in a gap of 5.6 eV.", "It was relaxed in r²SCAN in supercells of 72 and 192 sites, and from r²SCAN's structure in HSE06 and in PBEsol in 72, each at that method's own lattice constants, in a uniform background charge. Since one k-point can distort a defect in the small supercell, r²SCAN relaxed it there with 3 symmetric ones, and the force that one alone then leaves was taken out of the other two methods' relaxations. Its distances and stretching constants are given for the large supercell in r²SCAN, and for the small one in the other two.", "In each of those, force constants were calculated for the guest and its first neighbours, and for any far-moved or spin-bearing atoms and their neighbours, by moves of ±0.02 Å, with symmetry used for equivalent atoms. In r²SCAN's small supercell that was done for the nearest 19 atoms, out to about the second neighbours, and every method takes the outer ones' part from there. HSE06 and PBEsol take the change from the small supercell to the large one from r²SCAN. Further out, to about 9 Å, the change in the force constants comes from the defect's strain and the pure crystal's third-order constants.", "Each phonon's rate of scattering is the T-matrix's, which holds to all orders for one defect in an endless crystal (after Mingo and others, 2010). It's averaged over the defect's orientations, multiplied by the concentration, and added to the phonon's other rates. A rate that is given for a frequency is a weighted mean over the phonons within about 12% of it, each scaled to it as the fourth power (or within about 20% and as the square, for the pure crystal's). So near a sharp resonance it can be far from the rate at that very frequency. Mass and bonds interfere, so their separate parts don't add up to the whole. A resonance here is a frequency at which one scattering channel's phase shift rises through an odd multiple of π/2, where that channel scatters as strongly as it can. It may be sharp or very broad, and is counted only if the shift goes on by at least 0.1π before it falls back. The shifts are found with the crystal's spectrum smoothed over about 0.2% of its highest frequency, so a resonance that needs a sharper feature of that spectrum, such as a flat band's edge, isn't counted. In 200 tests on coarser grids of frequencies and wavevectors, 96% gave the same result within 3%. In the others the lowest resonance moved by up to 60%, or was found on only one grid.", "The pure crystal was relaxed in each method, at 0 K and with no thermal expansion. HSE06's was relaxed in r²SCAN with the hybrid's change in the forces and stress added, as found in a supercell of 72 atoms.", "Its harmonic force constants come from moving each atom by ±0.02 Å, in r²SCAN in a supercell of 192 atoms. HSE06's and PBEsol's are those, plus the method's own difference from r²SCAN in 72 atoms. Each supercell has one k-point, away from Γ, and a cutoff of 420 eV. The dipoles' long-range part has VASP's Born charges in PBEsol, and the electronic permittivity in r²SCAN from our DFT code. It's multiplied by 1.01 in HSE06 and 0.92 in PBEsol, as fitted to their distant force constants.", "Its third- and fourth-order constants were fitted to the forces in small, randomly shaken supercells, in r²SCAN and in PBEsol. HSE06 has no fit of its own. It takes r²SCAN's, with the third order multiplied by 0.99, the ratio of the two methods' cubic forces in one shaken supercell.", "The conductivity is the lattice's alone, with three-phonon, four-phonon and natural isotope scattering, and is a mean over directions unless one is named. Relaxation times were summed over a mesh of 10,625 wavevectors, except in the three lowest branches, which our own script summed over 6,000 distinct ones that crowd towards Γ. There the three- and four-phonon rates are interpolated, with the three-phonon ones near Γ calculated on meshes two and four times as fine. For longer waves than were calculated, both are taken to fall as the square of the frequency. What the full solution of the Boltzmann equation adds to the relaxation times' result was taken from a mesh of 2,025 wavevectors, and the tunnelling between branches was added."], "known_error": "This method missed our pass mark against measurements at 300 K. For 11 impurities that give few free carriers, r²SCAN's added thermal resistivity is typically off by a factor of 1.6, either way, where the mark was 1.5. The worst three are off by 2.5 to 3, and the conductivity itself typically by 22%. Of 21 pairs of their samples that differ clearly, 15 are in the right order. A twelfth impurity gave no result. It's much worse for dopants that give free carriers. For five in Si, 3C-SiC and GaN, the measured added resistivity is typically four times r²SCAN's, and can be far more, probably because the carriers' own scattering is left out. So these values aren't those of a crystal with that many free carriers. The change in the force constants is cut off beyond the nearest atoms, in every method alike. Against r²SCAN's own forces for a frozen sound wave, on ten dopants, that put the bonds' part of the scattering off by about 10% in the middle of the acoustic band, and by a typical factor of 1.5 (2.7 at worst) at the lowest frequencies tested, either way. Against published calculations of 12 defects, r²SCAN's added resistivity is within 40% for nine. For three shallow dopants it's about two to four times smaller than theirs, which we haven't explained."}, "results": {"r²SCAN": {"mean_conductivity_at_300_K_without_free_carriers_W_per_m_K": {"pure": 339, "1e17 per cm³": 336, "1e18 per cm³": 320, "1e19 per cm³": 241, "1e20 per cm³": 92.8, "1e21 per cm³": 24.9}, "defects_per_cm3_that_lower_it_by": {"a tenth": 2.1e+18, "half": 2.9e+19}, "with_1e20_defects_per_cm3": {"fall_at_300_K_percent": 73, "added_thermal_resistivity_at_300_K_m_K_per_kW": 7.8, "conductivity_at_300_K_with_part_of_the_scattering_W_per_m_K": {"the change of mass alone": 144, "the change of the bonds alone": 125}, "other_conductivities_W_per_m_K": {"across c, at 300 K": {"pure": 347, "with_defects": 92.3}, "along c, at 300 K": {"pure": 324, "with_defects": 93.9}, "at 200 K": {"pure": 724, "with_defects": 115}, "at 400 K": {"pure": 219, "with_defects": 79.3}, "at 600 K": {"pure": 129, "with_defects": 61.9}, "with boundaries that limit free paths to 20 nm, at 300 K": {"pure": 36.8, "with_defects": 24.0}, "with boundaries that limit free paths to 100 nm, at 300 K": {"pure": 103, "with_defects": 44.0}, "with boundaries that limit free paths to 1000 nm, at 300 K": {"pure": 227, "with_defects": 64.6}}, "below_which_half_of_the_heat_is_carried_by_relaxation_times_at_300_K": {"frequency_THz": {"pure": 5.4}, "free_path_nm": {"pure": 280}}, "mean_scattering_rates_of_phonons_at_300_K_per_ns": {"2 THz": {"by_the_defects": 250, "by_their_mass_alone": 1.3, "by_their_bonds_alone": 1.0, "in_the_pure_crystal": 3.2}, "3 THz": {"by_the_defects": 66, "by_their_mass_alone": 11, "by_their_bonds_alone": 21, "in_the_pure_crystal": 7.0}, "4 THz": {"by_the_defects": 85, "by_their_mass_alone": 83, "by_their_bonds_alone": 29, "in_the_pure_crystal": 13}, "6 THz": {"by_the_defects": 170, "by_their_mass_alone": 170, "by_their_bonds_alone": 180, "in_the_pure_crystal": 32}, "8 THz": {"by_the_defects": 210, "by_their_mass_alone": 59, "by_their_bonds_alone": 200, "in_the_pure_crystal": 63}, "12 THz": {"by_the_defects": 200, "by_their_mass_alone": 67, "by_their_bonds_alone": 190, "in_the_pure_crystal": 150}}}, "lowest_resonance": {"frequency_THz": 1.9}, "the_guest's_neighbours": [{"to": "2 N"}, {"to": "2 N", "distance_Å": 2.4, "stretching_constant_eV_per_Å2": 2.3}], "Al's_neighbours_in_the_pure_crystal": [{"to": "3 N", "distance_Å": 1.89, "stretching_constant_eV_per_Å2": 9.0}, {"to": "1 N", "distance_Å": 1.9, "stretching_constant_eV_per_Å2": 8.2}], "principal_stiffnesses_against_moving_that_atom_alone_eV_per_Å2": {"Pd": [3.2, 5.4, 10.8], "Al in the pure crystal": [20.8, 23.0, 23.0]}}, "HSE06": {"mean_conductivity_at_300_K_without_free_carriers_W_per_m_K": {"pure": 334, "1e17 per cm³": 332, "1e18 per cm³": 318, "1e19 per cm³": 243, "1e20 per cm³": 95.7, "1e21 per cm³": 24.1}, "defects_per_cm3_that_lower_it_by": {"a tenth": 2.4e+18, "half": 3.3e+19}, "with_1e20_defects_per_cm3": {"fall_at_300_K_percent": 71, "added_thermal_resistivity_at_300_K_m_K_per_kW": 7.5, "conductivity_at_300_K_with_part_of_the_scattering_W_per_m_K": {"the change of mass alone": 143, "the change of the bonds alone": 120}, "other_conductivities_W_per_m_K": {"across c, at 300 K": {"pure": 342, "with_defects": 95.3}, "along c, at 300 K": {"pure": 320, "with_defects": 96.5}, "at 200 K": {"pure": 712, "with_defects": 117}, "at 400 K": {"pure": 216, "with_defects": 81.8}, "at 600 K": {"pure": 127, "with_defects": 63.5}, "with boundaries that limit free paths to 20 nm, at 300 K": {"pure": 36.8, "with_defects": 24.1}, "with boundaries that limit free paths to 100 nm, at 300 K": {"pure": 102, "with_defects": 44.5}, "with boundaries that limit free paths to 1000 nm, at 300 K": {"pure": 224, "with_defects": 67.5}}, "below_which_half_of_the_heat_is_carried_by_relaxation_times_at_300_K": {"frequency_THz": {"pure": 5.3}, "free_path_nm": {"pure": 280}}, "mean_scattering_rates_of_phonons_at_300_K_per_ns": {"2 THz": {"by_their_mass_alone": 1.4}, "3 THz": {"by_their_mass_alone": 11, "in_the_pure_crystal": 7.1}, "4 THz": {"by_the_defects": 58, "by_their_mass_alone": 88, "by_their_bonds_alone": 19, "in_the_pure_crystal": 14}, "6 THz": {"by_the_defects": 180, "by_their_mass_alone": 170, "by_their_bonds_alone": 200, "in_the_pure_crystal": 32}, "8 THz": {"by_the_defects": 210, "by_their_mass_alone": 60, "by_their_bonds_alone": 200, "in_the_pure_crystal": 65}, "12 THz": {"by_the_defects": 200, "by_their_mass_alone": 67, "by_their_bonds_alone": 190, "in_the_pure_crystal": 150}}}, "the_guest's_neighbours": [{"to": "2 N"}, {"to": "2 N"}], "Al's_neighbours_in_the_pure_crystal": [{"to": "3 N", "distance_Å": 1.89, "stretching_constant_eV_per_Å2": 8.8}, {"to": "1 N", "distance_Å": 1.9, "stretching_constant_eV_per_Å2": 7.9}], "principal_stiffnesses_against_moving_that_atom_alone_eV_per_Å2": {"Pd": [2.8, 4.1, 9.8], "Al in the pure crystal": [20.6, 22.8, 22.8]}}, "PBEsol": {"mean_conductivity_at_300_K_without_free_carriers_W_per_m_K": {"pure": 308, "1e17 per cm³": 306, "1e18 per cm³": 293, "1e19 per cm³": 224, "1e20 per cm³": 88.4, "1e21 per cm³": 21.2}, "defects_per_cm3_that_lower_it_by": {"a tenth": 2.4e+18, "half": 3.2e+19}, "with_1e20_defects_per_cm3": {"fall_at_300_K_percent": 71, "added_thermal_resistivity_at_300_K_m_K_per_kW": 8.1, "conductivity_at_300_K_with_part_of_the_scattering_W_per_m_K": {"the change of mass alone": 132, "the change of the bonds alone": 108}, "other_conductivities_W_per_m_K": {"across c, at 300 K": {"pure": 314, "with_defects": 87.6}, "along c, at 300 K": {"pure": 297, "with_defects": 89.9}, "at 200 K": {"pure": 644, "with_defects": 106}, "at 400 K": {"pure": 201, "with_defects": 75.6}, "at 600 K": {"pure": 118, "with_defects": 58.7}, "with boundaries that limit free paths to 20 nm, at 300 K": {"pure": 35.5, "with_defects": 23.0}, "with boundaries that limit free paths to 100 nm, at 300 K": {"pure": 97.6, "with_defects": 41.6}, "with boundaries that limit free paths to 1000 nm, at 300 K": {"pure": 211, "with_defects": 62.9}}, "below_which_half_of_the_heat_is_carried_by_relaxation_times_at_300_K": {"frequency_THz": {"pure": 5.2}, "free_path_nm": {"pure": 260}}, "mean_scattering_rates_of_phonons_at_300_K_per_ns": {"2 THz": {"by_their_mass_alone": 1.6, "in_the_pure_crystal": 3.7}, "3 THz": {"by_their_mass_alone": 14, "in_the_pure_crystal": 7.8}, "4 THz": {"by_the_defects": 75, "by_their_bonds_alone": 24, "in_the_pure_crystal": 15}, "6 THz": {"by_the_defects": 240, "by_their_bonds_alone": 250, "in_the_pure_crystal": 36}, "8 THz": {"by_the_defects": 210, "by_their_mass_alone": 65, "by_their_bonds_alone": 200, "in_the_pure_crystal": 70}, "12 THz": {"by_the_defects": 190, "by_their_mass_alone": 62, "by_their_bonds_alone": 180, "in_the_pure_crystal": 180}}}, "the_guest's_neighbours": [{"to": "1 N"}, {"to": "1 N", "distance_Å": 2.2, "stretching_constant_eV_per_Å2": 4.7}, {"to": "2 N"}], "Al's_neighbours_in_the_pure_crystal": [{"to": "3 N", "distance_Å": 1.89, "stretching_constant_eV_per_Å2": 8.8}, {"to": "1 N", "distance_Å": 1.9, "stretching_constant_eV_per_Å2": 7.9}], "principal_stiffnesses_against_moving_that_atom_alone_eV_per_Å2": {"Pd": [2.7, 3.5, 10.0], "Al in the pure crystal": [19.6, 21.8, 21.8]}}}, "structure": {"host": {"cell_in_Å": {"r²SCAN": {"a": 3.105, "c": 4.976}, "HSE06": {"a": 3.104, "c": 4.975}, "PBEsol": {"a": 3.113, "c": 4.982}}, "sites_in_r²SCAN": [["Al", "2b", 0.3333, 0.6667, 0.0017], ["N", "2b", 0.3333, 0.6667, 0.3833]], "starting_structure": "a measured one from the Crystallography Open Database"}, "the_guest's_place_in_r²SCAN_as_fractions_of_the_cell": [0.379, 0.758, 0.079], "nearby_atoms_in_r²SCAN_in_Å_from_the_guest_with_x_along_a_and_y_in_the_plane_of_a_and_b": [["Pd", 0.0, 0.0, 0.0], ["N", 0.0, -0.3, 2.17], ["N", 0.0, 1.86, -1.16], ["N", 1.74, -1.26, -1.08], ["N", -1.74, -1.26, -1.08], ["Al", 0.0, 1.53, 2.05], ["Al", -1.53, 2.4, -0.37], ["Al", 1.53, 2.4, -0.37], ["Al", 1.58, -1.16, 2.13], ["Al", -1.58, -1.16, 2.13], ["Al", 3.05, -0.25, -0.38], ["Al", -3.05, -0.25, -0.38], ["Al", 0.0, 1.55, -2.92], ["N", -1.58, 2.48, 1.54], ["Al", 1.55, -2.91, -0.39], ["N", 1.58, 2.48, 1.54], ["Al", -1.55, -2.91, -0.39]]}, "notes": {"on all the methods": ["These values are for this defect alone, spread at random, with no clusters or precipitates. The higher concentrations may be far more than the crystal can dissolve.", "A charged defect comes with free carriers or with other defects that balance its charge, and their own scattering is left out, as is any heat that carriers conduct. For a shallow dopant, the free carriers can scatter more than the dopant does.", "The charge's pull on the ions is included only within the supercell. In 16 tests in r²SCAN, carrying it on to 11 Å by Coulomb's law typically raised the added resistivity by about 10% (from −4 to +21%), so it's probably a little low here, unless other charges screen that pull. The rates at the lowest frequencies typically rose by half, and at most nearly threefold, while some others fell. In 56 more tests it moved the lowest resonance by over 10% in about a tenth, and at most by a factor of two.", "Spin–orbit coupling is left out.", "In r²SCAN, the added resistivity at 1e20 per cm³ changes by 2.1% without the finest mesh of wavevectors, by relaxation times, and by 1.4% if the second neighbours' own force constants come from the strain alone.", "In the small supercell, one k-point leaves a force of up to 0.10 eV/Å in r²SCAN on the structure that was relaxed with several. So the defect feels its periodic images strongly there, and the other methods' differences from r²SCAN are less sure.", "The pure crystal's own force constants and scattering rates were calculated once beforehand, in 203 core-hours, which the runs below leave out.", "VASP prints its BRMIX warning once in a charged cell's first, rough run, since that starts from neutral atoms' density. That one is harmless."], "on r²SCAN": ["Left free, it lost some of the symmetry of r²SCAN's structure in the small supercell, but gained under 1 meV by that. The single k-point lacks that symmetry too and is the likely cause, so it was relaxed again with the symmetry held, and that is the structure used."], "on HSE06": ["The guest is held so loosely that it would move by 0.17 Å (root mean square) along its softest direction at 300 K, against 0.05 Å in the pure crystal. Harmonic force constants describe that poorly, so these values are rough."], "on PBEsol": ["The guest is held so loosely that it would move by 0.24 Å (root mean square) along its softest direction at 300 K, against 0.06 Å in the pure crystal. Harmonic force constants describe that poorly, so these values are rough.", "Left free, it lost some of the symmetry of r²SCAN's structure in the small supercell, but gained under 1 meV by that. The single k-point lacks that symmetry too and is the likely cause, so it was relaxed again with the symmetry held, and that is the structure used."]}, "run_times": ["r²SCAN relaxation in VASP, 4 runs (72 to 192 atoms): 530 to 1,469 s each on 32 vCPUs (AMD EPYC, Intel Xeon).", "r²SCAN relaxation in VASP (72 atoms): 73 s on 16 vCPUs (AMD EPYC).", "r²SCAN force constants in VASP, 2 runs (72 atoms): 261 to 2,725 s each on 16 vCPUs (AMD EPYC).", "the change in the force constants, and the supercell's stability, 4 runs: 1 to 3 s each on 4 vCPUs (AMD EPYC, Intel Xeon).", "r²SCAN force constants in VASP, 5 runs (192 atoms): 990 to 2,175 s each on 32 vCPUs (AMD EPYC, Intel Xeon).", "the change in the force constants, matched between the supercells, 3 runs: 1 to 2 s each on 4 vCPUs (Intel Xeon).", "the T-matrix, and the Boltzmann equation in phono3py, 3 runs: 263 to 324 s each on 16 vCPUs (Intel Xeon).", "the scattering's phase shifts, for any resonances, 3 runs: 50 to 57 s each on 16 vCPUs (AMD EPYC).", "HSE06 relaxation in VASP (72 atoms): 583 s on 16 vCPUs (Intel Xeon).", "HSE06 force constants in VASP, 2 runs (72 atoms): 1,156 to 2,591 s each on 16 vCPUs (AMD EPYC).", "PBEsol relaxation in VASP, 2 runs (72 atoms): 162 to 192 s each on 16 vCPUs (AMD EPYC, Intel Xeon).", "PBEsol force constants in VASP (72 atoms): 619 s on 16 vCPUs (AMD EPYC)."]}